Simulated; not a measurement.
{"formula": "C6H4BF3N2Se", "space_group": "P-1", "property": "band gap under pressure", "method": {"name": "r²SCAN+rVV10, from cells of slightly less and more volume with the shape and atoms relaxed, at 0 K", "program": "dft", "known_error": "In our tests of r²SCAN on nine mostly stiff crystals without moments, the gap's dE/d ln V was on average 1.0 eV from the measured one and its dE/dP 7 meV per GPa, though a soft crystal's error per GPa can be many times that."}, "notes": ["Its molecules, chains or layers are only weakly bound to one another, so the modulus, and any slope per GPa, is rough.", "The remaining notes are on the crystal's structure and ground state.", "In a crystal of molecules, the gap in r²SCAN+rVV10 was typically 35 to 45% narrower than by G₀W₀ in our tests."], "structure": {"cell": {"a": 6.197, "b": 7.991, "c": 8.552, "alpha": 97.97, "beta": 107.63, "gamma": 104.06}, "sites": [["C", "2i", 0.0346, 0.33, 0.3277], ["C", "2i", 0.0832, 0.676, 0.8442], ["C", "2i", 0.0976, 0.7552, 0.5768], ["C", "2i", 0.3218, 0.7604, 0.9131], ["C", "2i", 0.344, 0.8413, 0.6519], ["C", "2i", 0.4516, 0.8411, 0.8172], ["H", "2i", 0.017, 0.3841, 0.0835], ["H", "2i", 0.3586, 0.0968, 0.1227], ["H", "2i", 0.416, 0.7672, 0.044], ["H", "2i", 0.444, 0.9029, 0.5803], ["B", "2i", 0.0375, 0.8121, 0.2726], ["N", "2i", 0.0381, 0.26, 0.5818], ["N", "2i", 0.2649, 0.4099, 0.4111], ["Se", "2i", 0.3439, 0.3828, 0.6207], ["F", "2i", 0.1335, 0.9945, 0.325], ["F", "2i", 0.1702, 0.2389, 0.8672], ["F", "2i", 0.2042, 0.7351, 0.2445]], "relaxed_in": "r²SCAN+rVV10", "starting_structure": "a measured one from the Crystallography Open Database"}, "values": {"gap_slope_with_pressure_meV_per_GPa": -102, "gap_slope_with_log_volume_eV": 1.44, "least_direct_gap_slope_with_log_volume_eV": 1.14, "hydrostatic_bulk_modulus_GPa": 14.1}, "ground_state": {"method": "r²SCAN+rVV10", "program": "dft", "energy_above_hull_meV_per_atom": 264, "band_gap_eV": 2.05, "magnetic_order": "none"}, "notes_on_the_results": {"notes": ["With 2% less and more volume (steps of 0.02 in ln V), and the shape and atoms relaxed, the pressure changes by +0.31 and −0.26 GPa, which is a bulk modulus of 14.1 GPa. Each 1% of volume changes a by 0.19%, b by 0.53% and c by 0.29%, and the angles too.", "The r²SCAN+rVV10 gap changes by −29 meV when squeezed and by +28 meV when stretched, so dE/d ln V is 1.44 eV and dE/dP is −102.0 meV per GPa.", "The least direct gap changes by −23 meV when squeezed and by +22 meV when stretched, so its dE/d ln V is 1.14 eV and its dE/dP is −80.5 meV per GPa."]}, "run_times": {"this_property": ["r²SCAN+rVV10 relaxation in a fixed cell, 9 runs (34 atoms, 120 k-points): from 35 s (1 step) to 2.8 min (8 steps) on 16 vCPUs, summing to 12 min.", "r²SCAN+rVV10 single point with band energies, 3 runs (34 atoms, 36 k-points): from 18 s to 23 s (both of those: bands at 75 k-points) on 16 vCPUs (Intel Xeon), summing to 61 s.", "Together these used 3.5 vCPU-hours."]}}